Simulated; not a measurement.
{"property": "XPS core-level shifts at a defect", "host": "Hf₀.₅Zr₀.₅O₂ in hafnia's polar orthorhombic form, with Hf and Zr in alternate (001) planes", "formula": "HfZrO4", "space_group": "Pc", "defect": "Y on a site of Hf next to a vacancy of O", "symbol": "Y_Hf–v_O(+1)", "charge": 1, "series": ["Core-level shifts of Y in Hf₀.₅Zr₀.₅O₂ in hafnia's polar orthorhombic form, with Hf and Zr in alternate (001) planes", "Core-level shifts of the host's atoms around a guest on a site of Hf next to a vacancy of O in Hf₀.₅Zr₀.₅O₂ in hafnia's polar orthorhombic form, with Hf and Zr in alternate (001) planes"], "method": "Every value is calculated by DFT, and not measured, in the plane-wave PAW program VASP 6.6.1. The cell has 144 sites, on a lattice from r²SCAN in our DFT code, with one mean-value k-point, a cutoff of 410 eV and the PAW files Hf_sv_GW, O, Y_sv and Zr_sv. The start is the lowest state of this charge in an earlier search of many sites, shapes and spins, in r²SCAN and HSE06. Its relaxation is in the meta-GGA r²SCAN, as a closed shell. That state's bonds, charges and core levels are used to choose at most three atoms, within 5.5 Å of the defect. On that structure, r²SCAN, the screened hybrid HSE06 and the GGA PBEsol give each one's binding energy as the difference of two total energies (ΔSCF), without and with a whole core hole. Its electron leaves the cell, the valence electrons relax, and the atoms and the other core electrons are held. The hole has no spin, and there is no spin–orbit coupling. Such an energy holds a constant of the PAW file, so only its shift is given, from a reference in the same supercell. Our own code aligns each cell with the perfect one by its far atoms' core levels, and takes out the potential of a charged defect's images, as Kumagai and Oba's point charges (Phys. Rev. B 89, 195205) in the crystal's calculated static permittivity. Bader charges are from critic2, with the smooth valence density summed in the whole density's basins, so they can differ from all-electron ones. The warm-ups start from neutral atoms' density, which in a charged cell draws a harmless warning from VASP's mixer (BRMIX).", "definitions": "A positive shift is to a higher binding energy. It's that between two peaks of one sample, with one Fermi level, in the limit of few defects. A defect that moves the Fermi level also moves all the peaks together, which isn't counted. A charged defect's own potential is counted, with no screening by free carriers or by a nearby defect of the other sign. The initial-state part is from the Kohn–Sham core level in the ground state, and the screening part is the rest, which is negative where the electrons screen the hole better than at the reference. The final state is the one that an SCF with a closed shell reached, and there are no satellites, widths or intensities. Few atoms lie beside a dilute defect, so a shift doesn't show that its peak could be seen. A small v is a vacancy.", "lab_check": "This method missed its lab check, whose mark was a mean miss of 25%. On 36 shifts of a host's atom with one or two known bonds changed, r²SCAN's mean miss was 0.63 eV, or 56% of the measured shifts' mean size (59% in HSE06 and 52% in PBEsol). Of the 34 that were measured at 0.3 eV or more, it gave 33 the right sign and 1 almost no shift, but it gave the smaller shift of Si–H in silicon the wrong sign. All are lines of O, C, Si, Ge or As, so no metal's line was checked, and none was measured at a lone defect in a bulk crystal. They are of the same bond at a surface, at an interface or in a film, where its strain, screening and charge differ. Our shift was too large in 13 of the 14 where our defect was charged (mostly O–H), and too small in 15 of the 22 where it was neutral. On 6 shifts between two forms of a guest, mostly in heavily doped or implanted samples, r²SCAN's mean miss was 2.55 eV (89%), with every sign right. Most of that miss is from two shifts in SiO₂ between forms of opposite charge, which it made about 2.5 times too large.", "known_error": "In our tests in r²SCAN, a cell about twice as large moved 35 shifts at 16 charged defects by a mean 0.02 eV (1.5% of their mean size) and at most 0.08, and 12 shifts at 6 neutral ones by a mean 0.04 eV (6%) and at most 0.15, at a deep defect in silicon. A cutoff of 600 eV with harder PAW files for the light elements moved 20 shifts by a mean 0.01 eV (0.7%). Like atoms' core levels in the perfect cells differ by up to 0.04 eV, and mostly by under 0.01, so a shift of under 0.1 eV means little. Searching 61 defects again, with three times the random moves, found a lower state at 7 of their 183 stable charges (4%).", "lines": [{"line": "Y 3d", "atom": "Y1", "which": "the defect's own Y", "neighbours_in_r²SCAN": "7 O at 2.18 to 2.89 Å", "Bader_charge_in_r²SCAN_e": 2.21, "against": "the line of Y_Hf(-1) in the same crystal", "shift_eV": {"r²SCAN": 0.8, "HSE06": 0.84, "PBEsol": 0.75}, "agreement_between_methods": "The three methods agree on the sign. They span 0.09 eV, or 11% of their mean size.", "parts_in_r²SCAN_eV": {"initial_state": 0.87, "screening": -0.07}, "alignment_and_images_included_in_r²SCAN_eV": 0.24, "reference_sites_in_r²SCAN": [{"neighbours": "7 O at 2.16 to 2.35 Å", "Bader_charge_e": 2.24}]}, {"line": "O 1s", "atom": "O7", "which": "the O whose bonds the defect changes most, or one of several such, which is on or near a site of its own, 2.3 Å from the nearest part of the defect", "neighbours_in_r²SCAN": "2 Zr at 2.12 to 2.24 Å, 1 Hf at 2.17 Å and 1 Y at 2.27 Å", "Bader_charge_in_r²SCAN_e": -1.36, "against": "the line of O on the same kind of site in the perfect crystal", "shift_eV": {"r²SCAN": -0.15, "HSE06": -0.16, "PBEsol": -0.14}, "shift_from_the_mean_line_of_all_its_sites_eV": {"r²SCAN": 0.07, "HSE06": 0.08, "PBEsol": 0.09}, "agreement_between_methods": "The three methods agree on the sign. They span 0.02 eV, or 13% of their mean size.", "parts_in_r²SCAN_eV": {"initial_state": -0.15, "screening": 0.0}, "alignment_and_images_included_in_r²SCAN_eV": 0.06, "reference_sites_in_r²SCAN": [{"share": 0.25, "neighbours": "2 Hf at 2.12 to 2.24 Å and 2 Zr at 2.15 to 2.26 Å", "Bader_charge_e": -1.34, "shift_from_the_mean_eV": 0.21}, {"is_this_atom's": true, "share": 0.25, "neighbours": "2 Hf at 2.13 to 2.25 Å and 2 Zr at 2.13 to 2.26 Å", "Bader_charge_e": -1.34, "shift_from_the_mean_eV": 0.23}, {"share": 0.25, "neighbours": "2 Hf at 2.04 to 2.13 Å and 1 Zr at 2.17 Å", "Bader_charge_e": -1.32, "shift_from_the_mean_eV": -0.22}, {"share": 0.25, "neighbours": "2 Zr at 2.04 to 2.16 Å and 1 Hf at 2.13 Å", "Bader_charge_e": -1.32, "shift_from_the_mean_eV": -0.22}]}, {"line": "Zr 3d", "atom": "Zr10", "which": "the Zr whose bonds the defect changes most, or one of several such, which is on or near a site of its own, 2.4 Å from the nearest part of the defect", "neighbours_in_r²SCAN": "6 O at 2.01 to 2.18 Å", "Bader_charge_in_r²SCAN_e": 2.62, "against": "the line of Zr in the perfect crystal", "shift_eV": {"r²SCAN": 0.16, "HSE06": 0.19, "PBEsol": 0.16}, "agreement_between_methods": "The three methods agree on the sign. They span 0.03 eV, or 18% of their mean size.", "parts_in_r²SCAN_eV": {"initial_state": 0.17, "screening": -0.01}, "alignment_and_images_included_in_r²SCAN_eV": 0.06, "reference_sites_in_r²SCAN": [{"neighbours": "7 O at 2.04 to 2.26 Å", "Bader_charge_e": 2.67}]}], "structure_in_r²SCAN": {"shape": "One Y lies on a 7-fold site of Hf, with 7 O at 2.18 to 2.89 Å. A 3-fold site of O is empty, 2.10 Å from the Y. The empty site of O is of kind 3 of 4, which has 2 Hf at 2.04 to 2.13 Å and 1 Zr at 2.17 Å in the perfect crystal.", "largest_force_eV_per_Å": 0.02, "triplet_above_the_closed_shell_at_this_structure_and_k_point_eV": 4.0, "nearest_and_most_shifted_atoms": {"columns": "atom, x, y and z (Å from the defect's middle), Bader charge (e), and initial-state shift (eV; Hf 4f, O 1s, Y 3d and Zr 3d) from its own site in the perfect crystal, or for one of the defect's own atoms from its reference", "rows": ["Y1 0.439 -0.861 0.404 +2.21 +0.87", "O2 -0.991 -1.924 1.660 -1.34 -0.09", "O3 -1.113 2.882 -0.932 -1.36 +0.55", "O4 2.078 0.332 -0.514 -1.36 +0.12", "O5 1.731 -2.217 1.631 -1.34 +0.06", "O6 1.049 0.212 2.274 -1.32 -0.10", "O7 1.586 -2.250 -0.974 -1.36 -0.15", "O8 -1.157 -1.809 -0.974 -1.36 +0.05", "Hf9 -2.376 1.944 0.402 +2.60 +0.09", "Zr10 0.206 1.964 -2.410 +2.62 +0.17", "O11 -1.480 0.749 1.842 -1.36 +0.51", "O12 -2.971 0.227 -0.465 -1.33 +0.27", "O13 -1.593 0.884 -2.940 -1.33 +0.14", "O14 1.460 2.880 -0.985 -1.34 +0.21", "O15 0.953 0.174 -2.955 -1.31 +0.18", "O16 -0.986 3.253 1.573 -1.35 +0.17", "Zr17 -2.485 -0.845 2.833 +2.68 +0.31", "O18 -0.916 3.303 -3.517 -1.33 +0.29", "O19 -3.609 2.912 1.636 -1.32 +0.40", "O20 1.720 2.878 -3.555 -1.33 +0.40", "Zr21 -2.506 4.244 -2.194 +2.67 +0.41"]}, "references": {"Y_Hf(-1)": "One Y lies on a 7-fold site of Hf, with 7 O at 2.16 to 2.35 Å."}, "primitive_cell_Å": ["0.0000 5.0511 0.0000", "-0.0077 0.0000 5.0781", "5.2654 0.0000 -0.0080"], "supercell_matrix": [[-2, 1, -1], [1, -2, -1], [-1, -2, 1]], "nearest_image_Å": 12.5}, "run_times": ["r²SCAN relaxation in VASP, with core levels and a triplet's single point, 2 runs (143 to 144 atoms): 852 to 928 s each on 16 vCPUs (AMD EPYC).", "r²SCAN relaxation of the perfect cell in VASP, with core levels (144 atoms): 748 s on 16 vCPUs (AMD EPYC).", "r²SCAN single point in VASP, and its Bader charges in critic2, 3 runs (143 to 144 atoms): 177 to 283 s each on 16 vCPUs (AMD EPYC, Intel Xeon).", "r²SCAN single points without a core hole and with each, in VASP, from a semilocal warm-up, 4 runs (143 to 144 atoms): 470 to 1,846 s each on 16 vCPUs (AMD EPYC, Intel Xeon).", "HSE06 single point without a core hole, in VASP, from a semilocal warm-up, 3 runs (143 to 144 atoms): 1,276 to 1,789 s each on 16 vCPUs (AMD EPYC, Intel Xeon).", "HSE06 single point with a core hole, in VASP, from a semilocal warm-up, 9 runs (143 to 144 atoms): 953 to 2,036 s each on 16 vCPUs (AMD EPYC, Intel Xeon).", "PBEsol single points without a core hole and with each, in VASP, from a semilocal warm-up, 4 runs (143 to 144 atoms): 399 to 1,389 s each on 16 vCPUs (AMD EPYC).", "PBEsol single point without a core hole, in VASP, from a semilocal warm-up (144 atoms): 122 s on 16 vCPUs (AMD EPYC)."]}